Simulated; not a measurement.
{"formula": "Hf2O(PO4)2", "space_group": "Cmce", "property": "vacancy", "of": {"defect": "Hf vacancy", "charge": 0}, "method": {"name": "r²SCAN supercell, relaxed in a fixed cell", "program": "dft", "known_error": "In 25 pure metals the vacancy's energy was 0.3 eV from the measured one on average and up to 1.1 eV off, and five vacancies other than O's in compounds with a gap were 0.2 to 1.1 eV too low; no alloy or metallic compound was checked, and of magnetic compounds only two oxides, whose O vacancies were 0.3 and 0.9 eV too high."}, "notes": ["It is in a supercell of 104 atoms that repeats every 10.9 Å.", "In the compound the chemical potential of Hf is at most its element's, and wherever it is lower, the vacancy costs less by as much.", "Only the neutral defect was calculated, though in a crystal with a gap a charged one may cost less.", "The values leave out spin–orbit coupling.", "The remaining notes are on the crystal's structure and ground state.", "The gap in r²SCAN is typically 20 to 30% too narrow, by our tests."], "caution": "Some of these results are doubtful; see the notes after them.", "values": {"formation_energy_with_its_atom_put_in_its_element_eV": 16.39, "the_same_with_no_atom_moved_eV": 20.3, "element_as": "hcp Hf (space group P6_3/mmc)", "change_of_net_moment_muB": 2.0}, "structure": {"cell": {"a": 6.61, "b": 8.661, "c": 11.864}, "sites": [["Hf", "8f", 0, 0.2059, 0.0621], ["P", "8f", 0, 0.1066, 0.3527], ["O", "4a", 0, 0, 0], ["O", "8f", 0, 0.0639, 0.6229], ["O", "8f", 0, 0.1383, 0.228], ["O", "16g", 0.1761, 0.1913, 0.415]], "relaxed_in": "r²SCAN", "starting_structure": "a calculated one from the Materials Cloud three-dimensional crystals database, as copied in the data set Massive Atomic Diversity"}, "ground_state": {"method": "r²SCAN", "program": "dft", "energy_above_hull_meV_per_atom": 5, "magnetic_order": "none"}, "notes_on_the_results": {"notes": ["Those differ slightly, which adds to the error of any difference between the runs, and can by itself fail a check.", "Relaxing moves the nearest atoms: 7 O by between 1.00 Å inwards and 0.34 Å outwards. That counts only the distance from the site, and the whole move is up to 2.21 Å. The distances that shorten by 0.4 Å or more, to under 3.6 Å, are 1 O–O from 2.89 to 1.20 Å, 1 O–P from 3.45 to 1.66 Å, 1 Hf–O from 4.41 to 3.18 Å, 1 P–P from 4.11 to 2.95 Å, 3 O–P from 3.89 to 3.25 Å, 1 O–O from 3.35 to 2.52 Å and 12 more, which may include new bonds. Further out, 1 P and 2 O move by 0.8 to 1.8 Å.", "The crystal's gap in r²SCAN is 5.55 eV, and the vacancy leaves 4.0 electrons in it, about 0.6 eV above the valence band, and 2.0 empty states in it, about 2.1 eV above the valence band. Further empty levels lie down to about 0.3 eV under the conduction band.", "Many real oxides, nitrides and halides trap a hole on one or two anions beside a cation's vacancy, and a functional without exact exchange tends to spread it. So such a vacancy's empty levels may lie much deeper in the gap, and nothing here shows that it is a shallow acceptor.", "A learned potential (PET-OMat) gave DFT its first guess. It also pushed the atoms around this vacancy to look for other minima, and the lowest that it reached in that way led DFT to a higher form. Ten further starting structures for DFT had a new bond or two between the vacancy's anions, or one anion moved into the empty site. One of the second kind gave the lowest form. Also relaxed: the same site from a starting structure with an anion in the empty site, 0.99 eV higher (its largest move is O's 1.48 Å, its shortest new contact is O–O at 1.20 Å and its highest filled level lies about 0.9 eV above the valence band); the same site from a pushed guess, 1.32 eV higher (its largest move is O's 1.89 Å, its shortest new contact is O–O at 1.29 Å and its highest filled level lies about 0.4 eV above the valence band); the same site from a starting structure with an anion in the empty site, 1.81 eV higher (its largest move is O's 3.30 Å, its shortest new contact is O–O at 1.21 Å and its highest filled level lies about 0.7 eV above the valence band); the same site from a starting structure with an anion in the empty site, 2.20 eV higher; the same site from its first guess, 2.76 eV higher; the same site from a starting structure with bonded anions, 4.83 eV higher.", "The remaining notes are on the crystal's structure and ground state.", "The crystal lies 5 meV per atom above another structure of this formula, one from the Materials Project in space group C2/m."]}, "run_times": {"this_property": ["The learned potential PET-OMat, relaxations of a supercell with a vacancy (103 atoms, 1 defect position): 4.2 min on 16 vCPUs (AMD EPYC).", "r²SCAN relaxation in a fixed cell, 27 runs (8 k-points): from 60 s (103 atoms, 7 steps) to 5.3 min (103 atoms, spin-polarised, 10 steps) on 16 vCPUs (AMD EPYC), summing to 77 min.", "r²SCAN single point, 27 runs (103 atoms, spin-polarised): from 41 s to 7.2 min (both of those: 8 k-points) on 16 vCPUs (AMD EPYC), summing to 46 min.", "r²SCAN single point, 2 runs (26 atoms): 16 s (32 k-points) and 23 s (64 k-points) on 4 vCPUs (AMD EPYC).", "r²SCAN single point, 4 runs (103 atoms, 8 k-points, spin-polarised): 4.8 to 6.9 min each on 16 vCPUs (AMD EPYC), summing to 24 min.", "Together these used 41 vCPU-hours.", "Its runs, timed or not, include those on the perfect crystal, but not any shared ones behind its element's energy."]}}